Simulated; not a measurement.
{"formula": "Nb2NiSe5", "space_group": "Cmcm", "property": "electric field gradients and quadrupole couplings", "method": {"name": "r²SCAN+rVV10", "program": "our DFT code", "known_error": "In our tests on 74 crystals, 83 quadrupole couplings of various elements lay typically 10% from the measured ones, and within 25% four times in five, though small ones can be far off."}, "notes": ["The gradients are for atoms at rest. Vzz is the tensor's principal value of largest size. A coupling is the size of eQVzz/h, for the isotope's tabulated quadrupole moment Q (Stone, IAEA, INDC(NDS)-0833, 2021). A site's number counts its element's sites in the structure's order.", "The gradient at Ni is less sure than the known error says. In our repeats of gradients over 0.3 × 10²¹ V/m² that passed our other checks, our DFT code's and VASP's sizes differed by over a quarter at 17 of 48 sites of Ni and 12 of 44 of Ir, against 4% of all others."], "caution": "Some of these results are doubtful; see the notes after them.", "structure": {"cell": {"a": 3.479, "b": 12.899, "c": 15.728}, "sites": [["Ni", "4c", 0, 0.2057, 0.25], ["Nb", "8f", 0, 0.2746, 0.6101], ["Se", "4c", 0, 0.8286, 0.25], ["Se", "8f", 0, 0.0849, 0.1413], ["Se", "8f", 0, 0.3572, 0.047]], "relaxed_in": "r²SCAN+rVV10", "starting_structure": "a guess, made by putting other elements into another crystal's structure, and relaxing or resizing it with learned potentials"}, "values": {"sites": {"Ni": {"Vzz_1e21_V_per_m2": -3.41, "asymmetry": 0.6, "isotope": "61Ni", "quadrupole_coupling_size_MHz": 13.4, "highest_NQR_line_MHz": 7.07}, "Nb": {"Vzz_1e21_V_per_m2": -4.02, "asymmetry": 0.53, "Vzz_axis": "along b", "isotope": "93Nb", "quadrupole_coupling_size_MHz": 31.1, "highest_NQR_line_MHz": 5.07}, "Se1": {"Vzz_1e21_V_per_m2": 10.9, "asymmetry": 0.49}, "Se2": {"Vzz_1e21_V_per_m2": 13.5, "asymmetry": 0.65}, "Se3": {"Vzz_1e21_V_per_m2": 6.18, "asymmetry": 0.62}}}, "ground_state": {"method": "r²SCAN+rVV10", "program": "our DFT code", "energy_above_hull_meV_per_atom": 20, "magnetic_order": "none"}, "notes_on_the_results": {"notes": ["By Löwdin's projections, Nb's d orbitals hold 4.06 electrons, and dxy + dx²−y² − (dxz + dyz)/2 − dz² is −0.02, with z along the axis of Vzz. These counts move charge from anions to cations, so they compare only between sites with like neighbours, and to about 0.03 electron. A positive imbalance makes Vzz more positive, but uneven p orbitals, which aren't counted, often outweigh it.", "At Ni, Se1, Se2 and Se3, a coarser mesh of k-points may change the gradient by up to a quarter, or by 0.04 × 10²¹ V/m² where it is small."]}, "run_times": {"this_property": ["Our DFT code, r²SCAN+rVV10 single point with electric field gradients, 2 runs (16 atoms): 20 s (324 k-points) and 26 s (576 k-points) on 16 vCPUs (AMD EPYC).", "Our DFT code, r²SCAN+rVV10 single point (16 atoms, 324 k-points): 32 s on 16 vCPUs (AMD EPYC).", "Together these used 21 vCPU-minutes."]}}